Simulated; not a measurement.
{"film": "amorphous Si₄O₅N₂", "guest": "Tl", "charge": "+1", "method": "Plane-wave PAW DFT in our DFT code, at Γ, in fixed periodic cells with one added atom of the guest. Many starts were proposed by a learned potential, and r²SCAN found every structure here, with a cutoff of 330 eV, coarse grids and a held total spin. Energies are single points at those structures, with a free spin and the program's search for lower electronic states, in r²SCAN, r²SCAN+rVV10 and PBEsol at 570 eV, and in HSE06 and DD-PBE0 at 510 eV. (The cutoffs are smooth, and the program's warnings quote their upper ends, 10% higher.) Another method may prefer another site, spin or path than r²SCAN's. DD-PBE0 is PBE0 with 1/ε∞ of exact exchange, here 0.39. A full shell with a wide gap was tested for a magnetic state only in r²SCAN. There is no spin–orbit coupling, and no thermal or zero-point term. A cell's highest filled and lowest empty Kohn–Sham levels are given where they lie at the guest, shifted for its images, which can put them outside the gap.", "cells": "The film is modelled by 6 periodic cells, with no surface, which were chosen from 32 for a low energy, a wide gap and few dangling bonds. First learned NEP potentials quenched them from the melt at a median rate of about 4 K/ps and a chosen density, with springs against gas molecules, and the learned PET-MAD-S 1.6 annealed those. r²SCAN, in an earlier build of our DFT code, then aged each by keeping whichever of over 100 local disturbances lowered it, and r²SCAN+rVV10 relaxed it to zero stress. This record uses 2 of them.", "check_against_measurements": "This film and charge haven't been checked. In the method's main check, which it missed, singly charged ions' barriers in SiO₂ and As₂Se₃ were about a quarter too low. Six looser comparisons were from 56% too low to 31% too high, and four disputed or doubtful measurements were missed by factors of 2 to 9.", "known_errors": "Cells' barriers scatter by a median 21% of their mean. A missed chain leaves a barrier too high, and a missed site too low. Searched twice as hard from another seed, 11 barriers under 2.8 eV moved by a mean of 7% (37% at worst). Higher ones are usually too high: 11 moved by a mean of 12% (39% at worst), mostly downwards. The RPA, at r²SCAN's structures, differed from 113 full shells' barriers by a mean of 4%, and VASP's r²SCAN from 14 barriers by 1%. In cells four times as large, 9 barriers at charge +1 moved by a mean of 1.4%, and 3 other saddles weren't found again. Real films have rarer and deeper traps, and other defects, than a few small cells do.", "film_alone": {"atoms_in_a_cell": {"N": 20, "O": 50, "Si": 40}, "density_g_per_cm3": 2.5, "r²SCAN_permittivity_at_Γ_as_a_median_of_three_cells": {"static": 4.71, "optical": 2.55}, "gap_at_Γ_eV": {"r²SCAN": 4.7, "r²SCAN+rVV10": 4.6, "PBEsol": 4.09, "HSE06": 5.65, "DD-PBE0": 7.7}}, "definitions": "A cell's barrier is the highest top on the lowest chain of hops found that takes the guest from its lowest site to a site at least 10 Å away, and counts from the lowest site. The search, in r²SCAN, pulled the guest from the low sites in many directions, ran elastic bands between some of them, converged the saddles that mattered, and relaxed to both sides of each. The other methods were run only at the first site and r²SCAN's one or two highest tops, so they can miss their own highest. It's that atom's own barrier, with no field and no other defect. The charge is the whole cell's, and the barrier has no correction for its images. The film's strain energy is that of its atoms as they stand, with the guest taken away, over the untouched film. Its lasting change compares the last site with the first, each emptied and relaxed. Two of the film's atoms count as bonded up to 0.33 Å over their covalent radii's sum, unless both are Si, Ge, B or P and they share two or more N, O or C neighbours. A bond is listed as broken or made only if their distance also changes by over 0.5 Å, and a metal's contacts with metals, Si or Ge aren't listed.", "this_charge's_mean_energy_over_the_stablest_at_mid-gap_eV": {"r²SCAN": 0.0, "HSE06": 0.0}, "mean_barrier_eV": {"r²SCAN": 2.47, "r²SCAN+rVV10": 2.44, "PBEsol": 2.19, "HSE06": 2.54, "DD-PBE0": 2.54}, "methods_spread_percent_of_r²SCAN's": 14, "methods_agree_on_the_cells'_order": true, "rates": {"about": "log₁₀ of the rate a second of such a move, from each method's mean barrier, with an assumed prefactor of 10¹³ a second, no field, and the film and the charge unchanged. An error of 0.2 eV is 1.5 powers of ten at 400 °C.", "100 °C": {"r²SCAN": -20.4, "r²SCAN+rVV10": -20.0, "PBEsol": -16.6, "HSE06": -21.3, "DD-PBE0": -21.3, "r²SCAN's_slowest_and_fastest_cells": [-27.3, -13.5]}, "400 °C": {"r²SCAN": -5.5, "r²SCAN+rVV10": -5.3, "PBEsol": -3.4, "HSE06": -6.0, "DD-PBE0": -6.0, "r²SCAN's_slowest_and_fastest_cells": [-9.3, -1.7]}}, "by_cell": {"cell 1": {"search": "215 pulls and 3 bands met 13 sites and 2 converged saddles, in 4,749 force calls, of which the last 3,612 gained little or nothing.", "barrier_eV": {"r²SCAN": 1.96, "r²SCAN+rVV10": 1.95, "PBEsol": 1.79, "HSE06": 2.03, "DD-PBE0": 2.02}, "r²SCAN": {"lowest_site": {"film's_bonds_changed": "none", "neighbours_Å": "N 2.67", "guest's_Bader_charge_e": 0.8, "cell's_moment_μB": 0, "film's_strain_energy_eV": 0.23, "atoms_within_3.6_Å_of_the_guest_xyz": "N -1.70 -1.67 1.19; O 1.93 1.69 1.21; O -0.46 -0.15 2.82; N -1.56 1.01 -2.37; N -0.41 -1.86 -2.41; O -3.05 1.29 -0.22; O 0.90 2.30 -2.31; Si -1.11 -0.49 -3.21; N 3.44 -0.02 -0.21; O 2.26 -2.13 -1.59; Si -1.21 -1.59 2.86"}, "highest_top": {"distance_from_the_lowest_site_Å": 9.4, "film's_bonds_changed_since_then": "none", "neighbours_Å": "O 2.42, O 2.61, O 2.66", "guest's_Bader_charge_e": 0.78, "cell's_moment_μB": 0, "lowest_empty_level": {"over_the_film's_valence_edge_eV": 3.78, "share_on_the_guest": 0.52}, "film's_strain_energy_eV": 0.66, "atoms_within_3.6_Å_of_the_guest_xyz": "O 0.29 1.04 2.17; O -2.33 -1.03 0.57; O 0.61 0.13 -2.58; O -2.03 -0.20 -1.86; N 2.61 -0.71 -0.69; O -0.94 -1.21 2.67; Si -0.87 -0.47 -3.02; Si 2.08 -0.56 -2.35; Si -3.14 -0.35 -0.65; Si 0.18 -0.22 3.24; Si 1.57 2.07 2.13; Si -2.12 -2.02 1.84; Si 3.38 0.77 -0.04; O 2.67 2.04 -0.87"}, "hops": [{"top_eV": 1.96, "neighbours_at_the_top_Å": "O 2.42, O 2.61, O 2.66", "next_site_eV": 1.64, "neighbours_there_Å": "O 2.61, N 2.75", "guest_moves_Å": 10.6, "film's_largest_move_Å": 0.3, "lesser_sites_passed": 3}], "film's_bonds_changed_at_the_end": "none", "lasting_change_in_the_film_eV": 0.0}}, "cell 2": {"search": "4 paths that a learned potential proposed, 210 pulls and 7 bands met 13 sites and 13 converged saddles, in 5,328 force calls, until nothing was left to try.", "barrier_eV": {"r²SCAN": 2.98, "r²SCAN+rVV10": 2.94, "PBEsol": 2.6, "HSE06": 3.04, "DD-PBE0": 3.06}, "r²SCAN": {"lowest_site": {"film's_bonds_changed": "none", "neighbours_Å": "none (the nearest is O at 2.72)", "guest's_Bader_charge_e": 0.86, "cell's_moment_μB": 0, "film's_strain_energy_eV": 0.21, "atoms_within_3.6_Å_of_the_guest_xyz": "O 0.55 0.47 2.62; O -0.10 0.58 -2.69; O -1.20 -2.69 -0.01; O 2.06 -1.34 1.85; N -1.87 1.58 2.01; O 1.31 2.43 -1.59; O 1.31 -2.85 -0.78; O -1.93 -1.12 -2.56; Si -0.87 0.96 3.29"}, "highest_top": {"distance_from_the_lowest_site_Å": 4.9, "film's_bonds_changed_since_then": "none", "neighbours_Å": "O 2.47, O 2.52, O 2.63, N 2.64, O 2.70", "guest's_Bader_charge_e": 0.75, "cell's_moment_μB": 0, "highest_filled_level": {"over_the_film's_valence_edge_eV": -0.58, "share_on_the_guest": 0.21}, "film's_strain_energy_eV": 1.36, "atoms_within_3.6_Å_of_the_guest_xyz": "O -0.89 2.17 0.75; O 2.51 0.03 -0.08; O -2.56 0.06 0.59; N 0.26 -1.81 -1.90; O 1.58 -2.03 0.84; O -1.88 1.53 -1.48; Si -2.31 1.65 0.09; Si 1.03 -2.71 -0.60; Si 2.51 -0.78 1.38; O -0.50 -0.65 3.26; Si -1.98 0.51 -2.75; N 2.08 0.16 2.77; N -0.45 0.48 -3.53"}, "hops": [{"top_eV": 2.98, "neighbours_at_the_top_Å": "O 2.47, O 2.52, O 2.63, N 2.64, O 2.70", "next_site_eV": 0.64, "neighbours_there_Å": "O 2.62, O 2.66", "guest_moves_Å": 7.6, "film's_largest_move_Å": 0.1, "lesser_sites_passed": 1}, {"top_eV": 2.93, "neighbours_at_the_top_Å": "O 2.49, O 2.53, O 2.55, Si 2.71", "next_site_eV": 0.0, "neighbours_there_Å": "none (the nearest is O at 2.72)", "guest_moves_Å": 5.9, "film's_largest_move_Å": 0.1}], "film's_bonds_changed_at_the_end": "none", "lasting_change_in_the_film_eV": 0.0}}}, "run_times": ["further relaxations at one charge, in r²SCAN at the searches' cutoff, in our DFT code, 2 runs (111 atoms): 50 to 58 s each on one H100.", "a stretch of the search for hops, in r²SCAN at the searches' cutoff, in our DFT code, 3 runs (111 atoms): 226 to 489 s each on one H100.", "single points in r²SCAN, with the search for lower states, in our DFT code, 4 runs (110 to 111 atoms): 85 to 215 s each on 8 vCPUs (AMD EPYC 9755).", "single points in r²SCAN, then r²SCAN+rVV10, then PBEsol, with the search for lower states, in our DFT code, 5 runs (111 atoms): 63 to 100 s each on 8 vCPUs (AMD EPYC 9755).", "single points in HSE06, then DD-PBE0, with the search for lower states, in our DFT code, 5 runs (111 atoms): 15 to 25 s each on one H100.", "relaxations of the film with the guest taken out, in r²SCAN at the searches' cutoff, in our DFT code, 2 runs (110 atoms): 84 to 130 s each on 4 vCPUs (AMD EPYC 9755).", "searches for saddles and their ends with a learned potential, and not DFT, 2 runs (111 atoms): 147 to 277 s each on one shared H100.", "saddles from proposed paths, in r²SCAN at the searches' cutoff, in our DFT code (111 atoms): 37 s on one H100."]}